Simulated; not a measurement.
{"formula": "ScInCl6", "space_group": "C2", "property": "relaxed structure and formation energy", "method": {"name": "r²SCAN+rVV10", "program": "dft", "known_error": "On layered crystals in our tests, it missed measured formation enthalpies by 0.08 eV per atom and volumes by 1.9% on average. Its competing phases and elements may have used any of our builds. Put on one zero, their energies agreed within 0.13 meV per atom in nine of ten, but about one magnetic run in fifty ended in another state."}, "notes": ["A learned potential took the relaxation's first steps, and DFT finished it. No distortion of lower symmetry was looked for, except any that an order of spins or orbitals brings, so the crystal may be unstable against one.", "The hull is built from a list of measured and predicted phases of these elements, in the same method. Most of those were relaxed by a learned potential and then loosely by DFT, which in a few left the potential's cell as it was.", "In our tests the cohesive energies of 22 transition metals missed by 0.4 eV per atom on average, and a compound carries its elements' errors in proportion.", "A label such as Cl1 counts that element's sites, in the structure's order.", "Through its 6 Cl, Sc shares edges with 3 In. Through its 6 Cl, In shares edges with 3 Sc.", "Our list of phases has no other structure of this formula, so none was compared.", "The gap of a halide in r²SCAN+rVV10 is typically 25 to 35% too narrow, by our tests."], "structure": {"cell": {"a": 6.39, "b": 11.047, "c": 6.274, "beta": 109.55}, "sites": [["Sc", "2a", 0, 0, 0], ["In", "2a", 0, 0.3327, 0], ["Cl", "4c", 0.2237, 0.1645, 0.2446], ["Cl", "4c", 0.2419, 0.9911, 0.76], ["Cl", "4c", 0.2475, 0.344, 0.7594]], "relaxed_in": "r²SCAN+rVV10", "before_relaxation": {"source": "a calculated one from the Open Quantum Materials Database", "space_group": "C2", "cell": {"a": 6.453, "b": 11.188, "c": 6.435, "beta": 109.66}, "sites": [["Sc", "2a", 0, 0, 0], ["In", "2a", 0, 0.3316, 0], ["Cl", "4c", 0.2209, 0.1632, 0.2397], ["Cl", "4c", 0.2386, 0.9881, 0.7635], ["Cl", "4c", 0.2465, 0.3461, 0.7632]]}}, "values": {"formation_energy_eV_per_atom": -1.974, "energy_above_hull_meV_per_atom": 12, "cohesive_energy_eV_per_atom": 3.82, "band_gap_eV": 3.86, "gap_is_direct": false, "least_direct_gap_eV": 3.91, "density_g_per_cm3": 2.96, "volume_Å3_per_atom": 26.09, "magnetic_order": "none", "dimensions_of_bonding": 2, "is_polar": true, "nearest_neighbours_Å": {"Sc–Cl": 2.49, "In–Cl": 2.53}, "neighbours": {"Sc": "6 Cl (4 at 2.49 and 2 at 2.50 Å) [ScCl₆ octahedron, angles 86 to 93°]", "In": "6 Cl at 2.53 Å [InCl₆ octahedron, angles 85 to 93°]", "Cl1": "1 Sc at 2.50 Å and 1 In at 2.53 Å (Sc–Cl–In 94°)", "Cl2": "1 Sc at 2.49 Å and 1 In at 2.53 Å (Sc–Cl–In 95°)", "Cl3": "1 Sc at 2.49 Å and 1 In at 2.53 Å (Sc–Cl–In 95°)"}, "shortest_distances_of_other_pairs_Å": {"Sc–In": 3.68}, "lowest_mixture_of_other_formulas": [{"formula": "InCl3", "space_group": "C2/m", "share_of_atoms": 0.5, "formation_energy_eV_per_atom": -1.461, "structure_is_by_analogy": true}, {"formula": "ScCl3", "space_group": "R-3", "share_of_atoms": 0.5, "formation_energy_eV_per_atom": -2.51, "structure_is_from": "the Materials Project"}], "energy_above_that_mixture_meV_per_atom": 12}, "notes_on_the_results": {"notes": ["The strongest bonds, judged by their lengths, form layers, and the shortest contact between those is Cl–Cl at 3.66 Å.", "The formation energy is relative to hcp Sc (ferromagnetic in r²SCAN+rVV10, unlike the real metal; the moments lower that metal by about 40 meV per Sc atom), fcc In and Cl₂ molecules.", "The relaxed crystal is itself among the listed phases, one from OQMD.", "No moments survive from a start with parallel spins.", "The band gap is indirect, from the zone-boundary point k = (0, 1, 0) to Γ. The least direct gap lies at Γ. Here k is in the reciprocal axes of the conventional cell."]}, "run_times": {"relaxation_and_ground_state": ["The learned potential PET-MAD, first guess at the structure, which DFT may not use (8 atoms): 10 s on 4 vCPUs (AMD EPYC).", "r²SCAN+rVV10 single point (8 atoms, 36 k-points, spin-polarised): 18 s on 4 vCPUs (Intel Xeon).", "r²SCAN+rVV10 relaxation (8 atoms, 36 k-points, 7 steps): 21 s on 4 vCPUs (Intel Xeon).", "r²SCAN+rVV10 relaxation (8 atoms, 192 k-points, 2 steps): 9 s on 16 vCPUs (Intel Xeon).", "r²SCAN+rVV10 single point with band energies (8 atoms, 40 k-points, bands at 118 k-points): 9 s on 16 vCPUs (Intel Xeon).", "r²SCAN+rVV10 single point with band energies (8 atoms, 40 k-points, bands at 20 k-points): 13 s on 4 vCPUs (Intel Xeon).", "Together these used 8.9 vCPU-minutes."]}}